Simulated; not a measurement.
{"fragment": "chain-C6", "formula": "C6", "abbreviations": {"chain-C6": "a chain of bare carbon atoms, C6"}, "face": "Mo₃Si(110)", "about": "Part of a survey of atoms and small clusters of C, B, Si and P, some with N or O, which a precursor or co-reactant might leave in the thermal atomic layer deposition of Mo3Si on itself. The slab was cut from the crystal at rev-vdW-DF2's lattice (a = 4.891 Å), and is 6.7 Å thick, with its lowest 44% of atoms held and Si outermost. In rev-vdW-DF2 it had the lowest surface energy of 15 endings of 5 low-index faces that aren't polar, each in its smallest cell, at chemical potentials midway between those of the film's equilibria with its two neighbouring solids. In rev-vdW-DF2's tests of this slab with Cl, CO and an adatom, a finer k-mesh than the energies' moved an energy of adsorption by up to 0.008 eV (0.5%), a wider cell (where the site was the same) by 0.005 eV (0.3%), and more held layers by 0.05 eV (3.1%), where the percentages are of those energies' mean size.", "method": "Plane-wave PAW DFT. rev-vdW-DF2 made the structures and vibrations, from starts that learned potentials proposed, and r²SCAN+rVV10, optB88-vdW and RPBE are single points on those structures. optB88-vdW is close kin to rev-vdW-DF2, so their agreement shows little, and RPBE has no dispersion, so it binds large fragments too weakly. A star marks what is adsorbed. Each fragment is alone in its cell on a clean face, where a film that grows is crowded and rough. Energies are electronic, with no zero-point energy unless they say so. The slab is Mo48Si24, with its lowest 32 atoms held, in a cell of 1.35 nm² by 22.5 Å, with a dipole correction. Its k-mesh is 2×2 shifted for structures and 3×3 shifted for energies, which are extrapolated from a Gaussian smearing of 0.2 eV. Each energy had a search for lower electronic states. rev-vdW-DF2's also tested for a magnet, and the other methods have spin only where it found one. Free molecules and solids were relaxed in rev-vdW-DF2 too, in cells and meshes of their own, and each method has one cutoff for them and the slab. Atoms count as bonded within 1.22 times the sum of their covalent radii plus 0.1 Å, and hollows of different stacking aren't told apart. Wavenumbers are with the slab held still, so by the reduced mass the stretch of a bond to one of its atoms is too low, by up to about half where that atom is much the lighter.", "search": "The learned potential PET-MAD relaxed 112 starts, which were made by docking it at random sites. It then tried 96 changes to the lowest. Another learned potential relaxed 144 more starts. DFT relaxed 5 of the proposed structures.", "known_errors": ["Against 9 binding energies of H, O and small molecules on Ru, Rh and Ir, derived from measurements, the mean absolute error was 0.33 eV (29% of the mean size) in rev-vdW-DF2, 0.49 (43%) in r²SCAN+rVV10, 0.33 (29%) in optB88-vdW and 0.29 (25%) in RPBE. In rev-vdW-DF2, all of them were too strong. RPBE's error is mostly that of NH₃ and two alkanes, which it binds too weakly or not at all. In rev-vdW-DF2, 7 differences between them of over 0.2 eV (0.61 on average) were 25% off, and 100% had the right sign. So rev-vdW-DF2 missed our pass mark (0.2 eV and 25%, with differences under 50% off and 85% right in sign). Trends between faces are barely tested. No measured case had a halogen, a precursor or a large ligand, or was on Mo or a compound.", "No measured case had B, Si, P, a bare cluster or a C–C scission, and the error in an energy of formation grows with each atom.", "A random 75 early fragments were searched again, about three times as hard and from another seed. In rev-vdW-DF2 that found a state over 0.1 eV lower (3% of a mean formation energy) in 6 of them, by at most 0.8 eV. The larger ones among them had had about 50 to 65 starts on PET-MAD, where later ones have 112."], "first_starts_that_became_something_else_on_PET-MAD": {"cyclo[C(C)CCCC]*": 3}, "formation_energy_eV": {"reaction": "6 CH4(g) → chain-C6* + 12 H2(g)", "rev-vdW-DF2": 10.22, "r²SCAN+rVV10": 11.51, "optB88-vdW": 10.42, "RPBE": 12.36, "range": "2.14 eV, 19% of their mean size (1.29 eV without RPBE)", "signs": "agree"}, "formation_energy_per_atom_eV": {"rev-vdW-DF2": 1.7, "r²SCAN+rVV10": 1.92, "optB88-vdW": 1.74, "RPBE": 2.06}, "in_rev-vdW-DF2": {"bonded": "C to 2 Mo and 1 Si (×3); C to 1 Mo and 1 Si (×2); C to 3 Mo", "bonds_to_the_slab_Å": {"C1–Si(s)": [1.81], "C1–Mo(s)": [2.18, 2.23], "C2–Si(s)": [1.93], "C2–Mo(s)": [2.5, 2.56], "C3–Si(s)": [1.94], "C3–Mo(s)": [2.31], "C4–Mo(s)": [2.15, 2.54, 2.65], "C5–Si(s)": [1.91], "C5–Mo(s)": [2.27], "C6–Si(s)": [1.97], "C6–Mo(s)": [2.01, 2.26]}, "own_bonds_Å": {"C1–C2": 1.43, "C2–C3": 1.45, "C3–C4": 1.45, "C4–C5": 1.46, "C5–C6": 1.42}, "bader_charge_e": -4.88, "bader_charges_e": {"C1": -1.24, "C2": -0.67, "C3": -0.74, "C4": -0.4, "C5": -0.75, "C6": -1.08}, "work_function_eV": {"clean": 4.7, "with_it": 4.8}, "d_band_centre_of_the_bonded_atoms_when_clean_eV": -0.34, "largest_move_of_a_slab_atom_Å": 0.32, "wavenumbers_cm-1": "270 302 358 376 388 429 457 485 520 574 579 681 749 989 1068 1161 1212 1267", "poses_and_their_eV_above_it_on_the_structures_mesh": [["C to 2 Mo and 1 Si (×3); C to 1 Mo and 1 Si (×2); C to 3 Mo", 0.0], ["C to 2 Mo and 1 Si (×2); C to 3 Mo; C to 1 Mo and 1 Si (×2); C to 3 Mo and 1 Si", 0.1], ["C to 2 Mo and 1 Si; C to 2 Mo (×2); C to 1 Mo and 1 Si (×2); C to 3 Mo and 1 Si", 0.42], ["C to 2 Mo and 1 Si (×2); C to 1 Mo (×2)", 1.06]], "structure_Å": "C1 0.00 0.00 0.47; C2 -0.26 1.39 0.68; C3 -1.60 1.94 0.78; C4 -1.75 3.37 0.64; C5 -3.11 3.90 0.70; C6 -4.13 2.93 0.47; Mo(s) 0.78 0.59 -1.53; Mo(s) -1.70 -0.74 -0.67; Si(s) 0.80 -1.58 0.13; Mo(s) -1.25 2.09 -1.50; Si(s) 0.96 2.79 0.16; Si(s) -3.30 1.15 0.29; Mo(s) -3.26 3.52 -1.53; Mo(s) -0.67 4.78 -0.58; Si(s) -3.23 5.72 0.15; Mo(s) -5.71 2.20 -0.52"}, "run_times": ["a search for a fragment's poses with the learned potential PET-MAD (78 atoms): 517 s on 16 vCPUs (AMD EPYC).", "relaxations with a learned potential, and not DFT (78 atoms): 10 s on one shared H100.", "rev-vdW-DF2 relaxation of a slab, 6 runs (72 to 78 atoms): 31 to 339 s each on 16 vCPUs (AMD EPYC, Intel Xeon).", "rev-vdW-DF2 single point on a slab, with a search for lower electronic states, 4 runs (72 to 78 atoms): 19 to 416 s each on 16 vCPUs (AMD EPYC, Intel Xeon).", "r²SCAN+rVV10 single point on a slab, with a search for lower electronic states, 2 runs (72 to 78 atoms): 95 to 472 s each on 16 vCPUs (AMD EPYC, Intel Xeon).", "optB88-vdW single point on a slab, with a search for lower electronic states, 2 runs (72 to 78 atoms): 30 to 52 s each on 16 vCPUs (AMD EPYC).", "RPBE single point on a slab, with a search for lower electronic states, 2 runs (72 to 78 atoms): 39 to 42 s each on 16 vCPUs (AMD EPYC).", "rev-vdW-DF2 force constants of an adsorbate by finite differences in the DFT code (78 atoms): 855 s on 16 vCPUs (Intel Xeon)."]}